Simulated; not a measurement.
{"formula": "BaGeSi3O9", "space_group": "P-6c2", "property": "large polarons", "method": {"name": "r²SCAN, by Fröhlich's model and Feynman's solution of it, from the band masses, the Born charges and the vibrations at Γ", "program": "dft", "known_error": "In our tests on six simple semiconductors and halides, the electrons' coupling lay within 20% of the value that follows from measurements in five (listed by Devreese, arXiv:cond-mat/0004497) and was half of it in CuCl (whose measured phonon we took from memory), and holes, edges of d or f bands and compounds of Pb, Bi or Po weren't tested."}, "notes": ["Masses are in electron masses, at the polar phonons' energy from each band edge, and α is the Fröhlich coupling. The model leaves out short-range forces, which can trap a carrier whatever its α.", "The remaining notes are on the crystal's structure and ground state.", "The gap in r²SCAN is typically 20 to 30% too narrow, by our tests."], "structure": {"cell": {"a": 6.599, "c": 9.572}, "sites": [["Ba", "2a", 0, 0, 0], ["Ge", "2c", "1/3", "2/3", 0], ["Si", "6k", 0.4529, 0.039, 0.25], ["O", "6k", 0.4075, 0.2635, 0.25], ["O", "12l", 0.1013, 0.4281, 0.1097]], "relaxed_in": "r²SCAN", "starting_structure": "a calculated one from the Materials Cloud three-dimensional crystals database, as copied in the data set Massive Atomic Diversity"}, "values": {"electron_frohlich_coupling": 2.85, "electron_polaron_binding_meV": 172, "electron_polaron_mass_m_e": 0.98, "hole_frohlich_coupling": null, "hole_polaron_binding_meV": null, "hole_polaron_mass_m_e": null, "mean_longitudinal_polar_phonon_meV": 58}, "ground_state": {"method": "r²SCAN", "program": "dft", "energy_above_hull_meV_per_atom": 0, "magnetic_order": "none"}, "notes_on_the_results": {"notes": ["ε∞ is 2.79 and ε₀ is 7.91, and 1/ε∞ − 1/ε₀, as a mean over directions, is 0.231. The longitudinal polar modes that screen most lie between 16 and 137 meV. One mean stands for them only roughly.", "Electrons, at Γ: the conductivity mass is 0.54, and α uses ⟨√m⟩² = 0.54. Summed over the polar modes, α is 2.85, and with a mean phonon of 58 meV the length √(ħ/2mω) is 11.0 Å. The polaron is bound by 172 meV, and its mass is 0.98.", "Holes, at M: the conductivity mass is 2.6, and α uses ⟨√m⟩² = 3.8. Summed over the polar modes, α is 7.44, and with a mean phonon of 59 meV the length √(ħ/2mω) is 4.1 Å. The polaron is bound by 517 meV, and its mass is 680. With the band's anisotropy, the coupling is taken to add to the polaron's mass as α = 11.81 would in a round band. By direction and band, the masses run from about 1.4 to 51 or more, so one mass stands for them only roughly. The polaron's binding and mass are unsure, since so strongly coupled a carrier may well trap itself and hop, which a large polaron's model doesn't describe. None of these numbers for the holes counts as a value, since in r²SCAN another valley, or a flat stretch of the band, lies within 0.05 eV of their edge, and the model leaves that out."]}, "run_times": {"this_property": ["r²SCAN DFPT Γ-point phonons, permittivity and Born charges with their ground state (28 atoms, 48 k-points): 8.5 min on 16 vCPUs (Intel Xeon 6975P-C).", "r²SCAN single point with band energies, 2 runs (28 atoms, 48 k-points): 12 s (bands at 49 k-points) and 33 s (bands at 42 k-points) on 16 vCPUs.", "r²SCAN single point with band energies, 2 runs (28 atoms, 48 k-points, bands at 3 k-points): 25 to 38 s each on 4 vCPUs (Intel Xeon).", "Together these used 2.5 vCPU-hours."]}}